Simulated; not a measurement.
{"formula": "Sc3IrPd2", "space_group": "Cmmm", "property": "electric field gradients and quadrupole couplings", "method": {"name": "r²SCAN", "program": "dft", "known_error": "In our tests on 74 crystals, 83 quadrupole couplings of various elements lay typically 10% from the measured ones, and within 25% four times in five, though small ones can be far off."}, "notes": ["Spin–orbit coupling is left out, which can move the gradients at and beside Ir. In our tests it moved some heavy elements' by next to nothing, and Bi's in Bi₂Se₃ by over half."], "caution": "Some of these results are doubtful; see the notes after them.", "values": {"sites": null}, "structure": {"cell": {"a": 4.613, "b": 13.837, "c": 6.552}, "sites": [["Sc", "4k", 0, 0, 0.2454], ["Sc", "8n", 0, 0.3311, 0.2432], ["Ir", "4i", 0, 0.1654, 0], ["Pd", "2b", 0.5, 0, 0], ["Pd", "2c", 0.5, 0, 0.5], ["Pd", "4j", 0, 0.1665, 0.5]], "relaxed_in": "r²SCAN", "starting_structure": "a calculated one from the Alexandria database"}, "ground_state": {"method": "r²SCAN", "program": "dft", "energy_above_hull_meV_per_atom": 8, "magnetic_order": "none"}, "notes_on_the_results": {"notes": ["The gradients are for atoms at rest. Vzz is the tensor's principal value of largest size, in 10²¹ V/m², and η its asymmetry. C_Q is the size of eQVzz/h, for ¹⁹¹Ir, which has spin 3/2 and Q = +816 mb (Stone, IAEA, INDC(NDS)-0833, 2021). A site's number counts its element's sites in the structure's order. None is given as a value, since a gradient at Ir didn't settle.", "The gradient at Ir didn't settle, since its Vzz of about +2.04 changes by 0.52 on a coarser mesh of k-points.", "Vzz at other sites: Sc1 +1.13 (with η = 0.87, so of unsure sign), Sc2 +0.75, Pd1 +4.00, Pd2 −1.21, Pd3 −1.85.", "At another element's site that isn't called unsure, a coarser mesh of k-points may change the gradient by up to a quarter, or by 0.04 × 10²¹ V/m² where it is small."]}, "run_times": {"this_property": ["r²SCAN single point with electric field gradients, 2 runs (12 atoms, 800 eV cutoff): 39 s (432 k-points) and 53 s (900 k-points) on 16 vCPUs (AMD EPYC)."]}}